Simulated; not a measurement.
{"formula": "LaNi4As3", "space_group": "P4/mmm", "property": "plasma frequency and Fermi velocity", "method": {"name": "r²SCAN", "program": "The DFT code and BoltzTraP2 26.3.1", "known_error": "In our tests on 28 metals, its plasma frequencies missed the measured ones by 13% in the median and were mostly too high, most of all in the magnets Fe and FeSn, at 1.7 and 2.6 times the measured."}, "notes": ["BoltzTraP2 interpolated the bands from 369 irreducible k-points. The sums over the Fermi surface are at 300 K, without spin–orbit coupling. The plasma frequency is Drude's, unscreened. All electrons are taken to have one mean free path λ, which isn't calculated. Correlations that make electrons heavier are left out."], "values": {"plasma_frequency_eV": 4.12, "rms_fermi_velocity_1e5_m_per_s": 3.65, "resistivity_times_mean_free_path_1e-16_ohm_m2": 11.2, "lowest_plasma_frequency_eV": 3.28, "highest_plasma_frequency_eV": 4.49, "resistivity_times_mean_free_path_along_best_axis_1e-16_ohm_m2": 9.36, "resistivity_times_mean_free_path_along_worst_axis_1e-16_ohm_m2": 18.5}, "structure": {"cell": {"a": 3.991, "c": 8.007}, "sites": [["La", "1a", 0, 0, 0], ["Ni", "4i", 0, 0.5, 0.3388], ["As", "1b", 0, 0, 0.5], ["As", "2h", 0.5, 0.5, 0.1866]], "relaxed_in": "r²SCAN", "starting_structure": "a calculated one from the Alexandria database"}, "ground_state": {"method": "r²SCAN", "program": "dft", "energy_above_hull_meV_per_atom": 81, "magnetic_order": "none"}, "notes_on_the_results": {"notes": ["The plasma frequency is 4.49 eV in the ab plane and 3.28 along c, with a root mean square of 4.12. On their own k-mesh, these sums have 0.78 states per eV and atom at the Fermi level.", "The resistivity times λ is 9.36 × 10⁻¹⁶ Ω m² in the ab plane and 18.5 along c, with a harmonic mean of 11.2."]}, "run_times": {"this_property": ["r²SCAN single point with band energies, 2 runs (8 atoms, 384 k-points): 23 s (bands at 65 k-points) and 29 s (bands at 164 k-points) on 4 vCPUs (Intel Xeon).", "r²SCAN single point with band energies, 3 runs (8 atoms, 384 k-points): from 9 s (bands at 369 k-points) to 11 s (bands at 320 k-points) on 16 vCPUs (AMD EPYC), summing to 31 s.", "BoltzTraP2, band interpolation and Boltzmann transport, 3 runs (8 atoms, 6 bands): from 4 s (65 irreducible k-points) to 5 s (369 irreducible k-points) on 4 vCPUs (AMD EPYC), summing to 14 s.", "Together these used 13 vCPU-minutes."]}}